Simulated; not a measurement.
{"formula": "BaAu6Ge2", "space_group": "P4/mmm", "property": "relaxed structure and formation energy", "method": {"name": "r²SCAN", "program": "dft", "known_error": "On alloys and other crystals with few anions or none in our tests, it missed measured formation enthalpies by 0.05 eV per atom and volumes by 1.5% on average. Its competing phases and elements may have used any of our builds. Put on one zero, their energies agreed within 0.13 meV per atom in nine of ten, but about one magnetic run in fifty ended in another state."}, "notes": ["A learned potential took the relaxation's first steps, and DFT finished it. No distortion of lower symmetry was looked for, except any that an order of spins or orbitals brings, so the crystal may be unstable against one.", "The values with spin–orbit coupling rest on a further run, with no atom moved. All the others leave it out.", "The hull is built from a list of measured and predicted phases of these elements, in the same method. Most of those were relaxed by a learned potential and then loosely by DFT, which in a few left the potential's cell as it was.", "In our tests the cohesive energies of 22 transition metals missed by 0.4 eV per atom on average, and a compound carries its elements' errors in proportion.", "The states at the Fermi level are averaged over about 0.1 eV.", "A label such as Au1 counts that element's sites, in the structure's order.", "The formation energy is relative to bcc Ba, fcc Au and diamond Ge.", "Our list of phases has no other structure of this formula, so none was compared."], "structure": {"cell": {"a": 4.666, "c": 8.522}, "sites": [["Ba", "1a", 0, 0, 0], ["Au", "1b", 0, 0, 0.5], ["Au", "1d", 0.5, 0.5, 0.5], ["Au", "4i", 0, 0.5, 0.2996], ["Ge", "2h", 0.5, 0.5, 0.1601]], "relaxed_in": "r²SCAN", "before_relaxation": {"source": "a calculated one from the Alexandria database", "space_group": "P4/mmm", "cell": {"a": 4.785, "c": 8.437}, "sites": [["Ba", "1a", 0, 0, 0], ["Au", "1b", 0, 0, 0.5], ["Au", "1d", 0.5, 0.5, 0.5], ["Au", "4i", 0, 0.5, 0.299], ["Ge", "2h", 0.5, 0.5, 0.1658]]}}, "values": {"formation_energy_eV_per_atom": -0.292, "energy_above_hull_meV_per_atom": 51, "cohesive_energy_eV_per_atom": 3.66, "band_gap_eV": 0.0, "states_at_fermi_level_per_eV_per_atom": 0.29, "unenhanced_sommerfeld_coefficient_mJ_per_K2_per_mol_of_atoms": 0.68, "density_g_per_cm3": 13.11, "volume_Å3_per_atom": 20.61, "magnetic_order": "none", "formation_energy_with_spin_orbit_eV_per_atom": -0.288, "band_gap_with_spin_orbit_eV": 0.0, "states_at_fermi_level_with_spin_orbit_per_eV_per_atom": 0.29, "dimensions_of_bonding": 3, "is_polar": false, "nearest_neighbours_Å": {"Au–Ge": 2.62, "Au–Au": 2.89, "Ba–Au": 3.46}, "neighbours": {"Ba": "8 Au at 3.46 Å and 8 Ge at 3.57 Å", "Au1": "12 Au (8 at 2.89 and 4 at 3.30 Å) [distorted cuboctahedron]", "Au2": "12 Au (8 at 2.89 and 4 at 3.30 Å) and 2 Ge at 2.90 Å", "Au3": "2 Ge at 2.62 Å (126° apart), 9 Au (4 at 2.89, 4 at 3.30 and 1 at 3.42 Å) and 2 Ba at 3.46 Å", "Ge": "5 Au (4 at 2.62 and 1 at 2.90 Å), 1 Ge at 2.73 Å and 4 Ba at 3.57 Å"}, "lowest_mixture_of_other_formulas": [{"formula": "BaAu5Ge2", "space_group": "Pnma", "share_of_atoms": 0.889, "formation_energy_eV_per_atom": -0.386, "structure_is_from": "the Materials Project"}, {"formula": "Au", "share_of_atoms": 0.111}], "energy_above_that_mixture_meV_per_atom": 51}, "notes_on_the_results": {"notes": ["No lower state came from starting with parallel or opposed spins.", "Its electrons could fill whole bands, but these overlap the next by at least 1.92 eV."]}, "run_times": {"relaxation_and_ground_state": ["The learned potential PET-MAD, first guess at the structure, which DFT may not use (9 atoms): 14 s on 4 vCPUs (Intel Xeon).", "r²SCAN single point, 10 runs: from 10 s (9 atoms, 192 k-points, light settings) to 37 s (18 atoms, 96 k-points, spin-polarised, light settings) on 4 vCPUs (AMD EPYC), summing to 3.4 min.", "r²SCAN single point, 2 runs (18 atoms, 128 k-points, spin-polarised, light settings): 16 to 17 s each on 16 vCPUs (AMD EPYC).", "r²SCAN relaxation (9 atoms, 192 k-points, 6 steps): 24 s on 4 vCPUs (AMD EPYC).", "r²SCAN relaxation (9 atoms, 486 k-points, 5 steps): 14 s on 16 vCPUs (AMD EPYC).", "r²SCAN single point with band energies (9 atoms, 294 k-points, bands at 126 k-points): 11 s on 16 vCPUs (AMD EPYC).", "r²SCAN single point with density of states (9 atoms, 128 k-points, 1,024-point k-mesh for the density of states): 24 s on 4 vCPUs (AMD EPYC).", "r²SCAN+SOC single point with density of states (9 atoms, 128 k-points, 1,024-point k-mesh for the density of states): 17 s on 16 vCPUs (AMD EPYC).", "Together these used 38 vCPU-minutes."]}}